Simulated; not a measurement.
{"formula": "SrAu2Ga5", "space_group": "C2/m", "property": "orbital make-up of the electronic states", "method": {"name": "r²SCAN, with Löwdin's projections of the states", "program": "our DFT code", "known_error": "In our tests on 61 crystals, our DFT code and VASP agreed within 0.05 eV on a centre and 1 point on a share nine times in ten, but another choice of orbitals often changes a share by 10 to 60% of itself, and typically moves a centre by 0.1 eV, or by 0.3 for an early metal's d and 0.7 for a metal's p."}, "notes": ["Our DFT code projects the states on free atoms' orbitals, made orthogonal by Löwdin's method, and our own script averages over energy, so counts and shares are approximate.", "A shell's centre is the mean energy of the middle 80% of its filled states, over all its element's atoms, and its marks are the means around their 10% and 90% points. Its count includes its share of the bonds, so a formally empty shell has one too.", "Energies are from the Fermi level, and states are counted down to −12 eV, or −17 for Ga 4s and Ga 4p. A shell may have gaps between its marks, so its centre is a mean and needn't be a level. Weight in a distant band can pull a mark far out, and the centre too.", "Densities of states are of both spins, and are converged to about 5%, except beside narrow peaks and in dips. Those at the Fermi level are averaged over about 0.1 eV, so beside a steep edge they take in its tail.", "The rest of the states lies in shells that aren't named, such as most elements' outer s, or in no orbital, as between the atoms. Most metals' empty p shells aren't projected on, so their neighbours' counts and shares take in part of that weight.", "The empty d shell of Sr is projected on for the shares, and not for the counts.", "The d shell of Sr is wide enough to take in part of the neighbours' states, so its weight at the Fermi level can be too high.", "These states are calculated without spin–orbit coupling, which would split Au 5d."], "values": {"filled_shells": {"Au 5d": {"electrons_per_atom": 9.5, "centre_eV": -5.47, "lower_mark_eV": -6.7, "upper_mark_eV": -3.9}, "Ga 4s": {"electrons_per_atom": 1.2, "centre_eV": -6.23, "lower_mark_eV": -10.1, "upper_mark_eV": -1.6}, "Ga 4p": {"electrons_per_atom": 2.2, "centre_eV": -3.77, "lower_mark_eV": -8.5, "upper_mark_eV": -0.7}}, "states_at_the_fermi_level_per_eV_per_atom": 0.28, "mean_states_per_eV_per_atom_in_ranges_from_the_fermi_level": {"−1.5 to 0 eV": 0.34, "−0.3 to 0 eV": 0.29, "0 to 0.3 eV": 0.29, "0 to 1.5 eV": 0.26}, "shares_at_the_fermi_level_percent": {"Ga 4p": 58, "Ga 4s": 15, "Sr 4d": 10, "Au 5d": 8, "the rest": 8}, "states_at_the_fermi_level_per_eV_per_atom_of_its_element": {"Sr 4d": 0.23, "Au 5d": 0.086, "Ga 4s": 0.068, "Ga 4p": 0.26}}, "structure": {"cell": {"a": 10.793, "b": 7.336, "c": 4.314, "beta": 109.94}, "sites": [["Sr", "2a", 0, 0, 0], ["Au", "4i", 0.2491, 0, 0.7002], ["Ga", "2b", 0, 0.5, 0], ["Ga", "8j", 0.1375, 0.3131, 0.6626]], "relaxed_in": "r²SCAN", "starting_structure": "a calculated one from the Alexandria database"}, "ground_state": {"method": "r²SCAN", "program": "our DFT code", "energy_above_hull_meV_per_atom": 68, "magnetic_order": "none"}, "notes_on_the_results": {"notes": ["Within 1.5 eV of the Fermi level the density of states, per eV and atom and averaged over about 0.1 eV, is highest (0.43) at the upper end of that range. Within 1.5 eV of the Fermi level it is lowest (0.18) at +0.80 eV."]}, "run_times": {"this_property": ["Our DFT code, r²SCAN single point with density of states, 2 runs (8 atoms, 324 k-points, 1,936-point k-mesh for the density of states): 18 to 52 s each on 16 vCPUs.", "Of these, the runs added for the analysis of the shells (methods run: r²SCAN) used 4.8 vCPU-minutes.", "Of these, the runs added for the analysis of the Fermi level (methods run: r²SCAN) used 14 vCPU-minutes.", "A calculation may also rest on runs that weren't added for it."]}}